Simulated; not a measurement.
{"material": "MoAl₅ on Si(111)", "family": "metallic compounds on silicon and germanium", "design": {"semiconductor": "Si", "face": "(111)", "contact": "MoAl5"}, "name": "MoAl₅ on Si(111)", "semiconductor": "Si", "semiconductor_face": "(111)", "contact": "MoAl5", "contact_structure": "relaxed from COD 1522874", "contact_space_group": "P6_322", "spin": "none, so any magnetic order is left out", "terminating_element": null, "segregated_element": null, "method": "Periodic cells of alternating semiconductor and contact, each with two interfaces and its own orientation of the contact, which takes the strain. The learned potential PET-MAD chose each cell's endings and arrangement. Our DFT code then relaxed all but the semiconductor's middle in r²SCAN (PAW, 480 eV). A barrier joins r²SCAN's Fermi level to the bulk's HSE06 band edges through the electrostatic potential in that middle, with spin–orbit coupling in the valence edge. It and the interface energy are means of the cell's two interfaces. The interface energy is against the bulk semiconductor and the strained contact, whose strain energy is the learned potential's, at the chemical potentials given, and against the pure element for any added atoms. A relaxation has settled once its forces are under 0.12 eV/Å and the next step promises under 0.03 eV, or once they are under 0.35 eV/Å and two steps have gained under 0.03 eV.", "check_against_measurements": {"summary": "This method failed its comparison with measurements on such contacts. Against published barriers of 12 compound contacts on Si and Ge, half of them sputtered nitrides and most with one reading, it was 0.30 eV off (root mean square). The difference between two contacts was 0.36 eV off, which is worse than the 0.26 eV of predicting none, and had the right sign in only 7 of 18 pairs that differ by 0.2 eV or more. Three of the nitrides, including the worst miss, had an amorphous layer at the interface, which the calculation lacks, but it fails without them too. SiGe and interface energies are unchecked. So these values are this method's, and aren't known to be a real contact's.", "properties": {}}, "notes": ["every interface is clean and at 0 K; the search lets the outer 3 to 4 Å of each crystal mix, which for a reactive metal can take up most or all of the contact, as that may be only 11 Å thick", "the search is short and can miss the lowest arrangement, and the barriers have no image lowering or band bending", "the k-mesh is shifted to leave out the zone's centre, so states at a band's very edge aren't sampled; a negative barrier means that the Fermi level lies in the band, and its size is rough", "VASP supplied the band edges' small steps from the k-mesh to the true extrema, and the spin–orbit shift"], "electron_barrier_eV": 0.55, "hole_barrier_eV": 0.57, "hse06_band_gap_eV": 1.12, "interface_energy_J_per_m2": 1.2, "values_are": "means over the cells", "cells_without_a_result": 0, "barrier_standard_error_eV": 0.1, "barrier_standard_error_is": "from the 0.14 eV by which such a contact's cells usually scatter", "chemical_potentials_against_the_elements_eV": {"Si": 0.0, "Mo": -0.8, "Al": -0.16}, "cells": [{"contact_face": "(10-10)", "contact_strains_percent": [4.4, -0.2], "area_angstrom2": 89.7, "formula": "Al61Mo12Si97", "electron_barrier_eV": 0.54, "hole_barrier_eV": 0.58, "interface_energy_J_per_m2": 1.23, "rough_electron_barriers_at_the_semiconductors_upper_and_lower_faces_from_the_field_in_its_middle_eV": [0.42, 0.67], "k_mesh": [4, 4, 1], "largest_force_eV_per_angstrom": 0.057, "relaxation_settled": true, "thickest_mixed_layer_angstrom": 0.0, "contact_atoms": 73, "contact_atoms_over_3.6_angstrom_from_the_semiconductors": 42, "structure_from_the_learned_potential": {"lattice_angstrom": [[-1.923, 9.993, 0.0], [-7.693, -6.662, 0.0], [0.626, -5.118, 34.722]], "species": ["Al", "Al", "Al", "Al", "Al", "Al", "Al", "Al", "Al", "Al", "Al", "Mo", "Al", "Al", "Al", "Mo", "Mo", "Mo", "Al", "Al", "Al", "Al", "Al", "Al", "Si", "Al", "Si", "Si", "Si", "Si", "Si", "Si", "Si", "Si", "Si", "Si", "Si", "Si", "Si", "Si", "Si", "Si", "Si", "Si", "Si", "Si", "Si", "Si", "Si", "Si", "Si", "Si", "Si", "Si", "Si", "Si", "Si", "Si", "Si", "Si", "Si", "Si", "Si", "Si", "Si", "Si", "Si", "Si", "Si", "Si", "Si", "Si", "Si", "Si", "Si", "Si", "Si", "Si", "Si", "Si", "Si", "Si", "Si", "Si", "Si", "Si", "Si", "Si", "Si", "Si", "Si", "Si", "Si", "Si", "Si", "Si", "Si", "Si", "Si", "Si", "Si", "Si", "Si", "Si", "Si", "Si", "Si", "Si", "Si", "Si", "Si", "Si", "Si", "Si", "Si", "Si", "Si", "Si", "Si", "Si", "Si", "Si", "Al", "Al", "Al", "Al", "Al", "Al", "Al", "Al", "Al", "Al", "Mo", "Al", "Al", "Al", "Mo", "Al", "Al", "Al", "Mo", "Mo", "Al", "Al", "Al", "Al", "Al", "Al", "Al", "Al", "Al", "Al", "Al", "Al", "Mo", "Mo", "Al", "Al", "Al", "Al", "Al", "Al", "Al", "Al", "Al", "Al", "Mo", "Mo", "Al", "Al"], "cartesian_positions_angstrom": [[-1.864, 6.584, -14.615], [-5.234, 0.749, -14.673], [-6.169, 5.73, -14.675], [-0.897, 1.582, -14.557], [-4.324, 7.827, -14.659], [-3.38, 2.838, -14.646], [-8.048, 3.64, -14.637], [-7.1, -1.34, -14.604], [-4.739, -1.759, -13.38], [-5.728, 3.252, -13.302], [-6.586, -3.788, -13.269], [-2.34, 9.065, -13.25], [-7.574, 1.24, -13.214], [-2.851, 0.292, -13.221], [-3.85, 5.241, -13.192], [-1.431, 4.105, -13.186], [-5.24, 0.709, -11.983], [-6.155, 5.688, -11.968], [-3.504, 2.653, -11.883], [-4.257, 7.862, -11.866], [-8.136, 3.783, -11.849], [-1.836, 6.678, -11.768], [-7.124, -1.477, -11.766], [-0.724, 2.406, -11.279], [-0.928, -0.019, -10.799], [-4.703, -1.791, -10.743], [-6.047, 2.931, -10.638], [-2.289, 4.328, -10.587], [-7.352, 0.779, -10.511], [-4.136, 5.821, -10.418], [-3.31, 0.177, -10.41], [-6.168, -3.671, -10.401], [-2.004, 9.954, -8.448], [-1.89, 3.442, -8.346], [-5.773, 3.306, -8.302], [-7.639, 0.081, -8.265], [-3.874, 6.616, -8.221], [-5.799, -3.349, -8.14], [-3.779, 0.042, -8.136], [-7.735, 4.372, -7.509], [-1.937, 7.775, -7.506], [-1.855, 1.184, -7.47], [-7.689, -2.152, -7.46], [-3.834, -2.222, -7.451], [-3.863, 4.412, -7.45], [-5.735, 1.134, -7.433], [-7.693, -2.221, -5.104], [-1.923, 7.773, -5.104], [-5.77, 1.11, -5.104], [-7.693, 4.442, -5.104], [-1.923, 1.11, -5.104], [-3.846, 4.442, -5.104], [-3.846, -2.221, -5.104], [-5.77, -1.11, -4.318], [-7.693, 2.221, -4.318], [-3.846, 2.221, -4.318], [-5.77, 5.552, -4.318], [-7.693, -4.442, -4.318], [-1.923, 5.552, -4.318], [-1.923, -1.11, -4.318], [-5.77, -1.11, -1.963], [-7.693, 2.221, -1.963], [-3.846, 2.221, -1.963], [-5.77, 5.552, -1.963], [-7.693, -4.442, -1.963], [-1.923, 5.552, -1.963], [-1.923, -1.11, -1.963], [-3.846, 0.0, -1.178], [-5.77, 3.331, -1.178], [-1.923, 3.331, -1.178], [-3.846, 6.662, -1.178], [-5.77, -3.331, -1.178], [-7.693, 0.0, -1.178], [-1.923, 9.993, -1.178], [-3.846, 0.0, 1.178], [-5.77, 3.331, 1.178], [-1.923, 3.331, 1.178], [-3.846, 6.662, 1.178], [-5.77, -3.331, 1.178], [-7.693, 0.0, 1.178], [-1.923, 9.993, 1.178], [-1.923, 1.11, 1.963], [-3.846, 4.442, 1.963], [-7.693, -2.221, 1.963], [-1.923, 7.773, 1.963], [-3.846, -2.221, 1.963], [-5.77, 1.11, 1.963], [-7.693, 4.442, 1.963], [-1.923, 1.11, 4.318], [-3.846, 4.442, 4.318], [-7.693, -2.221, 4.318], [-1.923, 7.773, 4.318], [-3.846, -2.221, 4.318], [-5.77, 1.11, 4.318], [-7.693, 4.442, 4.318], [-7.693, -4.442, 5.104], [-1.923, 5.552, 5.104], [-5.77, -1.11, 5.104], [-7.693, 2.221, 5.104], [-1.923, -1.11, 5.104], [-3.846, 2.221, 5.104], [-5.77, 5.552, 5.104], [-5.815, 5.533, 7.429], [-7.716, 2.241, 7.45], [-5.756, -1.099, 7.471], [-1.923, 5.544, 7.475], [-3.827, 2.274, 7.48], [-7.718, -4.514, 7.47], [-1.908, -1.118, 7.496], [-7.68, 0.026, 8.185], [-5.815, -3.342, 8.195], [-3.825, 0.053, 8.218], [-3.9, 6.609, 8.216], [-5.788, 3.338, 8.256], [-1.872, 3.34, 8.331], [-1.917, 9.929, 8.411], [-7.805, 0.531, 10.453], [-6.408, -3.447, 10.453], [-4.236, 5.937, 10.464], [-3.595, 0.309, 10.532], [-5.482, 3.801, 10.561], [-1.106, 3.235, 10.605], [-1.76, 9.041, 10.815], [-2.692, -1.829, 11.551], [-3.521, 2.725, 11.59], [-7.484, -1.569, 11.727], [-5.677, 0.656, 11.776], [-1.315, 1.111, 11.817], [-2.207, 6.408, 11.838], [-6.436, 5.792, 11.836], [-6.067, 3.203, 13.11], [-6.91, -3.905, 13.131], [-1.695, 3.858, 13.147], [-7.946, 1.255, 13.162], [-4.118, 5.057, 13.198], [-5.102, -1.847, 13.191], [-2.696, 8.928, 13.253], [-3.293, 0.088, 13.261], [-4.655, 7.586, 14.41], [-8.393, 3.616, 14.408], [-5.602, 0.649, 14.457], [-6.512, 5.599, 14.464], [-3.714, 2.619, 14.453], [-7.455, -1.405, 14.469], [-1.232, 1.441, 14.543], [-2.198, 6.442, 14.558], [-2.688, 8.951, 15.948], [-1.719, 3.926, 15.912], [-4.2, 5.196, 15.935], [-3.245, 0.219, 15.945], [-7.897, 1.037, 15.911], [-6.915, -3.977, 15.908], [-6.065, 3.12, 15.9], [-5.076, -1.866, 15.92], [-2.194, 6.435, 17.31], [-1.234, 1.456, 17.311], [-5.575, 0.631, 17.286], [-6.522, 5.612, 17.295], [-2.749, -2.353, 17.313], [-3.723, 2.655, 17.305], [-8.377, 3.579, 17.322], [-7.415, -1.416, 17.311], [-3.216, 0.16, 18.678], [-4.176, 5.163, 18.676], [-7.915, 1.071, 18.663], [-6.95, -3.921, 18.664], [-6.043, 3.11, 18.664], [-5.089, -1.881, 18.662], [-2.676, 8.946, 18.707], [-1.718, 3.963, 18.682]]}, "structure_relaxed_in_r2scan": {"lattice_angstrom": [[-1.923, 9.993, 0.0], [-7.693, -6.662, 0.0], [0.633, -5.11, 34.748]], "species": ["Al", "Al", "Al", "Al", "Al", "Al", "Al", "Al", "Al", "Al", "Al", "Mo", "Al", "Al", "Al", "Mo", "Mo", "Mo", "Al", "Al", "Al", "Al", "Al", "Al", "Si", "Al", "Si", "Si", "Si", "Si", "Si", "Si", "Si", "Si", "Si", "Si", "Si", "Si", "Si", "Si", "Si", "Si", "Si", "Si", "Si", "Si", "Si", "Si", "Si", "Si", "Si", "Si", "Si", "Si", "Si", "Si", "Si", "Si", "Si", "Si", "Si", "Si", "Si", "Si", "Si", "Si", "Si", "Si", "Si", "Si", "Si", "Si", "Si", "Si", "Si", "Si", "Si", "Si", "Si", "Si", "Si", "Si", "Si", "Si", "Si", "Si", "Si", "Si", "Si", "Si", "Si", "Si", "Si", "Si", "Si", "Si", "Si", "Si", "Si", "Si", "Si", "Si", "Si", "Si", "Si", "Si", "Si", "Si", "Si", "Si", "Si", "Si", "Si", "Si", "Si", "Si", "Si", "Si", "Si", "Si", "Si", "Si", "Al", "Al", "Al", "Al", "Al", "Al", "Al", "Al", "Al", "Al", "Mo", "Al", "Al", "Al", "Mo", "Al", "Al", "Al", "Mo", "Mo", "Al", "Al", "Al", "Al", "Al", "Al", "Al", "Al", "Al", "Al", "Al", "Al", "Mo", "Mo", "Al", "Al", "Al", "Al", "Al", "Al", "Al", "Al", "Al", "Al", "Mo", "Mo", "Al", "Al"], "cartesian_positions_angstrom": [[-1.877, 6.585, -14.616], [-5.219, 0.74, -14.691], [-6.184, 5.721, -14.685], [-0.901, 1.573, -14.608], [-4.323, 7.794, -14.66], [-3.374, 2.803, -14.619], [-8.058, 3.682, -14.632], [-7.098, -1.298, -14.587], [-4.738, -1.789, -13.393], [-5.724, 3.236, -13.313], [-6.607, -3.797, -13.292], [-2.352, 9.055, -13.273], [-7.553, 1.253, -13.252], [-2.859, 0.297, -13.282], [-3.879, 5.228, -13.221], [-1.418, 4.102, -13.172], [-5.207, 0.722, -12.027], [-6.203, 5.651, -12.001], [-3.496, 2.65, -11.858], [-4.277, 7.882, -11.871], [-8.161, 3.785, -11.859], [-1.837, 6.73, -11.774], [-7.108, -1.436, -11.767], [-0.702, 2.51, -11.151], [-0.934, 0.036, -10.822], [-4.715, -1.769, -10.788], [-6.082, 2.853, -10.647], [-2.313, 4.422, -10.622], [-7.358, 0.783, -10.502], [-4.214, 5.828, -10.421], [-3.317, 0.163, -10.407], [-6.145, -3.627, -10.378], [-2.008, 9.957, -8.453], [-1.895, 3.432, -8.378], [-5.784, 3.302, -8.312], [-7.642, 0.069, -8.252], [-3.875, 6.624, -8.232], [-5.792, -3.341, -8.117], [-3.789, 0.03, -8.131], [-7.739, 4.378, -7.504], [-1.932, 7.78, -7.507], [-1.863, 1.177, -7.474], [-7.695, -2.164, -7.461], [-3.831, -2.225, -7.435], [-3.86, 4.413, -7.463], [-5.739, 1.134, -7.421], [-7.693, -2.221, -5.104], [-1.923, 7.773, -5.104], [-5.77, 1.11, -5.104], [-7.693, 4.442, -5.104], [-1.923, 1.11, -5.104], [-3.846, 4.442, -5.104], [-3.846, -2.221, -5.104], [-5.77, -1.11, -4.318], [-7.693, 2.221, -4.318], [-3.846, 2.221, -4.318], [-5.77, 5.552, -4.318], [-7.693, -4.442, -4.318], [-1.923, 5.552, -4.318], [-1.923, -1.11, -4.318], [-5.77, -1.11, -1.963], [-7.693, 2.221, -1.963], [-3.846, 2.221, -1.963], [-5.77, 5.552, -1.963], [-7.693, -4.442, -1.963], [-1.923, 5.552, -1.963], [-1.923, -1.11, -1.963], [-3.846, 0.0, -1.178], [-5.77, 3.331, -1.178], [-1.923, 3.331, -1.178], [-3.846, 6.662, -1.178], [-5.77, -3.331, -1.178], [-7.693, 0.0, -1.178], [-1.923, 9.993, -1.178], [-3.846, 0.0, 1.178], [-5.77, 3.331, 1.178], [-1.923, 3.331, 1.178], [-3.846, 6.662, 1.178], [-5.77, -3.331, 1.178], [-7.693, 0.0, 1.178], [-1.923, 9.993, 1.178], [-1.923, 1.11, 1.963], [-3.846, 4.442, 1.963], [-7.693, -2.221, 1.963], [-1.923, 7.773, 1.963], [-3.846, -2.221, 1.963], [-5.77, 1.11, 1.963], [-7.693, 4.442, 1.963], [-1.923, 1.11, 4.318], [-3.846, 4.442, 4.318], [-7.693, -2.221, 4.318], [-1.923, 7.773, 4.318], [-3.846, -2.221, 4.318], [-5.77, 1.11, 4.318], [-7.693, 4.442, 4.318], [-7.693, -4.442, 5.104], [-1.923, 5.552, 5.104], [-5.77, -1.11, 5.104], [-7.693, 2.221, 5.104], [-1.923, -1.11, 5.104], [-3.846, 2.221, 5.104], [-5.77, 5.552, 5.104], [-5.809, 5.522, 7.432], [-7.711, 2.234, 7.443], [-5.744, -1.107, 7.463], [-1.927, 5.537, 7.474], [-3.818, 2.265, 7.478], [-7.719, -4.516, 7.467], [-1.898, -1.123, 7.492], [-7.671, 0.009, 8.155], [-5.809, -3.347, 8.192], [-3.812, 0.043, 8.205], [-3.9, 6.609, 8.226], [-5.778, 3.323, 8.254], [-1.869, 3.343, 8.329], [-1.905, 9.925, 8.399], [-7.819, 0.516, 10.424], [-6.447, -3.449, 10.447], [-4.237, 5.91, 10.49], [-3.623, 0.291, 10.53], [-5.506, 3.806, 10.562], [-1.14, 3.22, 10.627], [-1.695, 9.043, 10.807], [-2.74, -1.845, 11.584], [-3.567, 2.682, 11.665], [-7.497, -1.572, 11.755], [-5.698, 0.609, 11.787], [-1.287, 1.08, 11.783], [-2.208, 6.419, 11.841], [-6.476, 5.779, 11.854], [-6.075, 3.234, 13.132], [-6.946, -3.9, 13.191], [-1.694, 3.876, 13.128], [-7.941, 1.291, 13.182], [-4.115, 5.052, 13.234], [-5.092, -1.846, 13.202], [-2.677, 8.929, 13.211], [-3.265, 0.125, 13.276], [-4.634, 7.604, 14.459], [-8.398, 3.643, 14.45], [-5.601, 0.664, 14.444], [-6.526, 5.628, 14.484], [-3.703, 2.623, 14.487], [-7.469, -1.383, 14.524], [-1.238, 1.45, 14.538], [-2.199, 6.46, 14.537], [-2.678, 8.962, 15.929], [-1.724, 3.927, 15.908], [-4.203, 5.185, 15.95], [-3.248, 0.208, 15.952], [-7.891, 1.08, 15.928], [-6.922, -3.948, 15.945], [-6.057, 3.134, 15.923], [-5.076, -1.877, 15.932], [-2.194, 6.446, 17.273], [-1.236, 1.46, 17.301], [-5.566, 0.632, 17.298], [-6.527, 5.613, 17.306], [-2.738, -2.342, 17.334], [-3.707, 2.651, 17.33], [-8.382, 3.592, 17.348], [-7.42, -1.404, 17.336], [-3.202, 0.152, 18.697], [-4.158, 5.162, 18.685], [-7.918, 1.089, 18.678], [-6.967, -3.893, 18.688], [-6.034, 3.121, 18.688], [-5.085, -1.88, 18.675], [-2.67, 8.959, 18.726], [-1.716, 3.966, 18.696]]}}, {"contact_face": "(0001)", "contact_strains_percent": [4.4, 4.4], "area_angstrom2": 89.7, "formula": "Al92Mo16Si112", "electron_barrier_eV": 0.56, "hole_barrier_eV": 0.56, "interface_energy_J_per_m2": 1.16, "k_mesh": [4, 4, 1], "largest_force_eV_per_angstrom": 0.084, "relaxation_settled": true, "thickest_mixed_layer_angstrom": 0.0, "contact_atoms": 108, "contact_atoms_over_3.6_angstrom_from_the_semiconductors": 84, "structure_from_the_learned_potential": {"lattice_angstrom": [[-1.923, 9.993, 0.0], [-7.693, -6.662, 0.0], [0.935, -4.977, 44.796]], "species": ["Mo", "Al", "Al", "Al", "Al", "Mo", "Mo", "Mo", "Al", "Al", "Al", "Al", "Al", "Al", "Al", "Al", "Al", "Al", "Al", "Al", "Al", "Al", "Al", "Al", "Si", "Si", "Si", "Si", "Si", "Si", "Si", "Si", "Si", "Si", "Si", "Si", "Si", "Si", "Si", "Si", "Si", "Si", "Si", "Si", "Si", "Si", "Si", "Si", "Si", "Si", "Si", "Si", "Si", "Si", "Si", "Si", "Si", "Si", "Si", "Si", "Si", "Si", "Si", "Si", "Si", "Si", "Si", "Si", "Si", "Si", "Si", "Si", "Si", "Si", "Si", "Si", "Si", "Si", "Si", "Si", "Si", "Si", "Si", "Si", "Si", "Si", "Si", "Si", "Si", "Si", "Si", "Si", "Si", "Si", "Si", "Si", "Si", "Si", "Si", "Si", "Si", "Si", "Si", "Si", "Si", "Si", "Si", "Si", "Si", "Si", "Si", "Si", "Si", "Si", "Si", "Si", "Si", "Si", "Si", "Si", "Si", "Si", "Si", "Si", "Si", "Si", "Si", "Si", "Si", "Si", "Si", "Si", "Si", "Si", "Si", "Si", "Al", "Al", "Al", "Al", "Al", "Al", "Al", "Al", "Al", "Al", "Al", "Al", "Al", "Al", "Al", "Al", "Mo", "Mo", "Mo", "Al", "Al", "Al", "Al", "Mo", "Al", "Al", "Al", "Al", "Al", "Al", "Al", "Al", "Al", "Al", "Al", "Al", "Al", "Al", "Al", "Al", "Al", "Al", "Al", "Al", "Mo", "Mo", "Mo", "Mo", "Al", "Al", "Al", "Al", "Al", "Al", "Al", "Al", "Al", "Al", "Al", "Al", "Al", "Al", "Al", "Al", "Al", "Al", "Al", "Al", "Mo", "Mo", "Mo", "Mo", "Al", "Al", "Al", "Al", "Al", "Al", "Al", "Al", "Al", "Al", "Al", "Al"], "cartesian_positions_angstrom": [[-3.849, 2.218, -16.081], [-1.932, 0.038, -16.003], [-6.694, 1.649, -16.004], [-2.914, 4.967, -16.0], [-5.77, -3.336, -15.977], [-8.679, 3.894, -15.913], [-7.67, -1.106, -15.915], [-4.811, 7.187, -15.908], [-0.984, 2.81, -15.881], [-5.792, 4.408, -15.882], [-4.772, -0.558, -15.88], [-1.925, 7.772, -15.821], [-5.347, 2.668, -13.844], [-2.708, 3.286, -13.836], [-3.488, 0.697, -13.841], [-3.649, 8.372, -13.793], [-8.238, 2.29, -13.794], [-1.571, 5.985, -13.795], [-4.557, 5.509, -13.779], [-6.348, -0.052, -13.778], [-0.641, 1.188, -13.781], [-7.44, 5.011, -13.774], [-7.316, -2.746, -13.78], [-4.479, -2.301, -13.775], [-3.837, 2.222, -11.575], [-7.666, -4.453, -11.525], [-5.758, 5.576, -11.525], [-5.777, -1.119, -11.522], [-1.892, -1.159, -11.375], [-7.735, 2.227, -11.377], [-1.885, 5.594, -11.378], [-3.841, -0.008, -10.683], [-1.903, 3.331, -10.681], [-5.766, 3.342, -10.683], [-5.761, -3.332, -10.645], [-0.01, 0.015, -10.549], [-3.841, 6.639, -10.547], [-7.664, 0.008, -10.551], [-1.92, 3.323, -8.29], [-3.846, 0.008, -8.291], [-5.755, 3.332, -8.292], [-5.763, -3.331, -8.265], [-0.002, 0.012, -8.208], [-7.673, 0.002, -8.209], [-3.846, 6.648, -8.206], [-7.674, 4.441, -7.468], [-3.845, -2.21, -7.468], [-7.693, -2.231, -7.469], [-5.751, 1.121, -7.463], [-3.837, 4.423, -7.462], [-1.933, 1.115, -7.463], [-1.918, 7.772, -7.453], [-7.693, -2.221, -5.104], [-1.923, 7.773, -5.104], [-5.77, 1.11, -5.104], [-7.693, 4.442, -5.104], [-1.923, 1.11, -5.104], [-3.846, 4.442, -5.104], [-3.846, -2.221, -5.104], [-5.77, -1.11, -4.318], [-7.693, 2.221, -4.318], [-3.846, 2.221, -4.318], [-5.77, 5.552, -4.318], [-7.693, -4.442, -4.318], [-1.923, 5.552, -4.318], [-1.923, -1.11, -4.318], [-5.77, -1.11, -1.963], [-7.693, 2.221, -1.963], [-3.846, 2.221, -1.963], [-5.77, 5.552, -1.963], [-7.693, -4.442, -1.963], [-1.923, 5.552, -1.963], [-1.923, -1.11, -1.963], [-3.846, 0.0, -1.178], [-5.77, 3.331, -1.178], [-1.923, 3.331, -1.178], [-3.846, 6.662, -1.178], [-5.77, -3.331, -1.178], [-7.693, 0.0, -1.178], [-1.923, 9.993, -1.178], [-3.846, 0.0, 1.178], [-5.77, 3.331, 1.178], [-1.923, 3.331, 1.178], [-3.846, 6.662, 1.178], [-5.77, -3.331, 1.178], [-7.693, 0.0, 1.178], [-1.923, 9.993, 1.178], [-1.923, 1.11, 1.963], [-3.846, 4.442, 1.963], [-7.693, -2.221, 1.963], [-1.923, 7.773, 1.963], [-3.846, -2.221, 1.963], [-5.77, 1.11, 1.963], [-7.693, 4.442, 1.963], [-1.923, 1.11, 4.318], [-3.846, 4.442, 4.318], [-7.693, -2.221, 4.318], [-1.923, 7.773, 4.318], [-3.846, -2.221, 4.318], [-5.77, 1.11, 4.318], [-7.693, 4.442, 4.318], [-7.693, -4.442, 5.104], [-1.923, 5.552, 5.104], [-5.77, -1.11, 5.104], [-7.693, 2.221, 5.104], [-1.923, -1.11, 5.104], [-3.846, 2.221, 5.104], [-5.77, 5.552, 5.104], [-3.853, 2.222, 7.454], [-5.769, -1.089, 7.458], [-5.761, 5.541, 7.459], [-7.72, -4.45, 7.459], [-7.704, 2.22, 7.47], [-1.926, 5.558, 7.47], [-1.925, -1.118, 7.47], [-5.778, -3.33, 8.155], [-3.835, 0.014, 8.253], [-1.948, 3.339, 8.255], [-5.773, 3.314, 8.258], [-7.697, 0.006, 8.271], [-0.012, -0.004, 8.273], [-3.847, 6.657, 8.276], [-5.785, -3.326, 10.465], [-3.823, 0.009, 10.629], [-1.964, 3.365, 10.632], [-5.798, 3.298, 10.635], [-7.696, 0.004, 10.648], [-0.021, 0.012, 10.652], [-3.866, 6.657, 10.657], [-7.68, -2.252, 11.374], [-7.695, 4.49, 11.379], [-3.909, -2.227, 11.379], [-5.737, 1.069, 11.533], [-1.926, 1.176, 11.531], [-3.924, 4.426, 11.537], [-1.937, 7.777, 11.556], [-3.592, 0.559, 13.718], [-5.464, 2.834, 13.728], [-2.545, 3.335, 13.728], [-7.333, 5.001, 13.756], [-7.429, -2.797, 13.756], [-4.523, -2.152, 13.756], [-4.449, 5.523, 13.784], [-6.415, 0.087, 13.784], [-0.734, 1.097, 13.784], [-8.444, 2.15, 13.824], [-1.644, 6.245, 13.825], [-3.423, 8.297, 13.825], [-3.866, 2.239, 15.829], [-7.733, -1.084, 15.848], [-8.676, 3.881, 15.846], [-4.813, 7.248, 15.849], [-4.822, -0.514, 15.875], [-1.005, 2.785, 15.874], [-5.772, 4.443, 15.876], [-5.794, -3.313, 15.908], [-1.958, 0.001, 15.964], [-6.766, 1.697, 15.966], [-2.892, 5.022, 15.968], [-1.944, 7.789, 16.057], [-6.06, 6.101, 18.045], [-2.205, 9.456, 18.092], [-5.089, 1.11, 18.056], [-1.237, 4.431, 18.061], [-6.118, -1.59, 18.044], [-2.281, 1.746, 18.056], [-7.086, 3.42, 18.061], [-3.259, 6.736, 18.095], [-3.283, -1.141, 18.064], [-7.119, -4.463, 18.045], [-4.234, 3.855, 18.058], [-8.066, 0.514, 18.095], [-4.844, -0.534, 20.218], [-0.98, 2.788, 20.22], [-5.791, 4.468, 20.218], [-1.945, 7.796, 20.242], [-5.796, -3.312, 20.218], [-1.958, 0.02, 20.226], [-6.749, 1.697, 20.228], [-2.899, 5.005, 20.226], [-4.838, 7.232, 20.212], [-8.675, 3.91, 20.216], [-3.868, 2.235, 20.208], [-7.712, -1.1, 20.215], [-4.479, -2.162, 22.371], [-0.618, 1.167, 22.383], [-5.425, 2.832, 22.38], [-1.585, 6.16, 22.387], [-6.431, -0.04, 22.382], [-2.573, 3.281, 22.383], [-7.377, 4.96, 22.38], [-3.54, 8.291, 22.38], [-4.565, 5.581, 22.373], [-8.409, 2.264, 22.39], [-3.613, 0.585, 22.38], [-7.457, -2.744, 22.384], [-5.806, -3.306, 24.532], [-1.944, 0.024, 24.532], [-6.758, 1.685, 24.543], [-2.916, 5.006, 24.533], [-4.838, 7.236, 24.516], [-8.671, 3.915, 24.543], [-3.872, 2.228, 24.542], [-7.73, -1.088, 24.543], [-4.845, -0.54, 24.55], [-0.988, 2.79, 24.566], [-5.789, 4.45, 24.549], [-1.946, 7.797, 24.552], [-6.057, 6.078, 26.666], [-2.204, 9.449, 26.702], [-5.095, 1.102, 26.711], [-1.254, 4.429, 26.718], [-6.15, -1.587, 26.704], [-2.277, 1.744, 26.721], [-7.088, 3.412, 26.711], [-3.229, 6.755, 26.667], [-3.3, -1.128, 26.666], [-7.131, -4.464, 26.72], [-4.231, 3.842, 26.705], [-8.093, 0.528, 26.712]]}, "structure_relaxed_in_r2scan": {"lattice_angstrom": [[-1.923, 9.993, 0.0], [-7.693, -6.662, 0.0], [0.94, -4.959, 44.847]], "species": ["Mo", "Al", "Al", "Al", "Al", "Mo", "Mo", "Mo", "Al", "Al", "Al", "Al", "Al", "Al", "Al", "Al", "Al", "Al", "Al", "Al", "Al", "Al", "Al", "Al", "Si", "Si", "Si", "Si", "Si", "Si", "Si", "Si", "Si", "Si", "Si", "Si", "Si", "Si", "Si", "Si", "Si", "Si", "Si", "Si", "Si", "Si", "Si", "Si", "Si", "Si", "Si", "Si", "Si", "Si", "Si", "Si", "Si", "Si", "Si", "Si", "Si", "Si", "Si", "Si", "Si", "Si", "Si", "Si", "Si", "Si", "Si", "Si", "Si", "Si", "Si", "Si", "Si", "Si", "Si", "Si", "Si", "Si", "Si", "Si", "Si", "Si", "Si", "Si", "Si", "Si", "Si", "Si", "Si", "Si", "Si", "Si", "Si", "Si", "Si", "Si", "Si", "Si", "Si", "Si", "Si", "Si", "Si", "Si", "Si", "Si", "Si", "Si", "Si", "Si", "Si", "Si", "Si", "Si", "Si", "Si", "Si", "Si", "Si", "Si", "Si", "Si", "Si", "Si", "Si", "Si", "Si", "Si", "Si", "Si", "Si", "Si", "Al", "Al", "Al", "Al", "Al", "Al", "Al", "Al", "Al", "Al", "Al", "Al", "Al", "Al", "Al", "Al", "Mo", "Mo", "Mo", "Al", "Al", "Al", "Al", "Mo", "Al", "Al", "Al", "Al", "Al", "Al", "Al", "Al", "Al", "Al", "Al", "Al", "Al", "Al", "Al", "Al", "Al", "Al", "Al", "Al", "Mo", "Mo", "Mo", "Mo", "Al", "Al", "Al", "Al", "Al", "Al", "Al", "Al", "Al", "Al", "Al", "Al", "Al", "Al", "Al", "Al", "Al", "Al", "Al", "Al", "Mo", "Mo", "Mo", "Mo", "Al", "Al", "Al", "Al", "Al", "Al", "Al", "Al", "Al", "Al", "Al", "Al"], "cartesian_positions_angstrom": [[-3.846, 2.21, -16.136], [-1.928, 0.022, -16.033], [-6.705, 1.632, -16.025], [-2.927, 4.957, -16.026], [-5.773, -3.348, -16.034], [-8.672, 3.896, -15.955], [-7.661, -1.12, -15.941], [-4.814, 7.169, -15.943], [-0.978, 2.786, -15.916], [-5.781, 4.398, -15.913], [-4.784, -0.568, -15.912], [-1.92, 7.752, -15.853], [-5.334, 2.639, -13.879], [-2.723, 3.278, -13.874], [-3.484, 0.703, -13.876], [-3.621, 8.33, -13.805], [-8.3, 2.291, -13.806], [-1.562, 5.994, -13.805], [-4.592, 5.466, -13.762], [-6.301, -0.055, -13.764], [-0.66, 1.205, -13.776], [-7.435, 5.005, -13.82], [-7.32, -2.755, -13.808], [-4.475, -2.308, -13.811], [-3.844, 2.223, -11.586], [-7.665, -4.456, -11.478], [-5.739, 5.599, -11.458], [-5.811, -1.111, -11.46], [-1.91, -1.157, -11.389], [-7.742, 2.246, -11.394], [-1.881, 5.599, -11.384], [-3.854, -0.01, -10.669], [-1.906, 3.336, -10.672], [-5.768, 3.352, -10.67], [-5.761, -3.328, -10.602], [-0.022, 0.006, -10.542], [-3.823, 6.654, -10.524], [-7.681, 0.03, -10.532], [-1.922, 3.333, -8.286], [-3.845, 0.005, -8.284], [-5.765, 3.334, -8.285], [-5.766, -3.328, -8.249], [-0.014, 0.013, -8.202], [-7.676, 0.016, -8.195], [-3.839, 6.652, -8.19], [-7.684, 4.443, -7.466], [-3.845, -2.212, -7.464], [-7.694, -2.222, -7.466], [-5.75, 1.122, -7.459], [-3.844, 4.426, -7.461], [-1.936, 1.123, -7.461], [-1.918, 7.779, -7.444], [-7.693, -2.221, -5.104], [-1.923, 7.773, -5.104], [-5.77, 1.11, -5.104], [-7.693, 4.442, -5.104], [-1.923, 1.11, -5.104], [-3.846, 4.442, -5.104], [-3.846, -2.221, -5.104], [-5.77, -1.11, -4.318], [-7.693, 2.221, -4.318], [-3.846, 2.221, -4.318], [-5.77, 5.552, -4.318], [-7.693, -4.442, -4.318], [-1.923, 5.552, -4.318], [-1.923, -1.11, -4.318], [-5.77, -1.11, -1.963], [-7.693, 2.221, -1.963], [-3.846, 2.221, -1.963], [-5.77, 5.552, -1.963], [-7.693, -4.442, -1.963], [-1.923, 5.552, -1.963], [-1.923, -1.11, -1.963], [-3.846, 0.0, -1.178], [-5.77, 3.331, -1.178], [-1.923, 3.331, -1.178], [-3.846, 6.662, -1.178], [-5.77, -3.331, -1.178], [-7.693, 0.0, -1.178], [-1.923, 9.993, -1.178], [-3.846, 0.0, 1.178], [-5.77, 3.331, 1.178], [-1.923, 3.331, 1.178], [-3.846, 6.662, 1.178], [-5.77, -3.331, 1.178], [-7.693, 0.0, 1.178], [-1.923, 9.993, 1.178], [-1.923, 1.11, 1.963], [-3.846, 4.442, 1.963], [-7.693, -2.221, 1.963], [-1.923, 7.773, 1.963], [-3.846, -2.221, 1.963], [-5.77, 1.11, 1.963], [-7.693, 4.442, 1.963], [-1.923, 1.11, 4.318], [-3.846, 4.442, 4.318], [-7.693, -2.221, 4.318], [-1.923, 7.773, 4.318], [-3.846, -2.221, 4.318], [-5.77, 1.11, 4.318], [-7.693, 4.442, 4.318], [-7.693, -4.442, 5.104], [-1.923, 5.552, 5.104], [-5.77, -1.11, 5.104], [-7.693, 2.221, 5.104], [-1.923, -1.11, 5.104], [-3.846, 2.221, 5.104], [-5.77, 5.552, 5.104], [-3.853, 2.219, 7.437], [-5.769, -1.094, 7.455], [-5.763, 5.537, 7.458], [-7.716, -4.446, 7.454], [-7.706, 2.214, 7.461], [-1.93, 5.564, 7.461], [-1.918, -1.117, 7.464], [-5.775, -3.332, 8.159], [-3.829, 0.012, 8.223], [-1.953, 3.343, 8.216], [-5.774, 3.302, 8.226], [-7.697, -0.001, 8.265], [-0.004, -0.0, 8.264], [-3.852, 6.659, 8.273], [-5.781, -3.326, 10.467], [-3.819, 0.012, 10.581], [-1.959, 3.351, 10.57], [-5.779, 3.295, 10.586], [-7.704, -0.015, 10.639], [0.01, 0.01, 10.636], [-3.867, 6.67, 10.652], [-7.696, -2.274, 11.346], [-7.655, 4.481, 11.349], [-3.91, -2.203, 11.357], [-5.728, 1.06, 11.492], [-1.91, 1.171, 11.473], [-3.911, 4.416, 11.494], [-1.928, 7.776, 11.553], [-3.566, 0.523, 13.743], [-5.52, 2.805, 13.743], [-2.538, 3.396, 13.743], [-7.361, 4.972, 13.761], [-7.454, -2.749, 13.758], [-4.491, -2.162, 13.763], [-4.454, 5.518, 13.776], [-6.407, 0.086, 13.778], [-0.758, 1.098, 13.77], [-8.47, 2.163, 13.846], [-1.646, 6.24, 13.847], [-3.443, 8.284, 13.85], [-3.871, 2.239, 15.85], [-7.721, -1.075, 15.886], [-8.689, 3.896, 15.884], [-4.822, 7.225, 15.894], [-4.824, -0.534, 15.927], [-0.996, 2.799, 15.911], [-5.793, 4.44, 15.917], [-5.797, -3.312, 15.925], [-1.943, -0.001, 15.993], [-6.778, 1.686, 15.992], [-2.898, 5.036, 15.998], [-1.947, 7.785, 16.093], [-6.085, 6.107, 18.071], [-2.224, 9.458, 18.124], [-5.099, 1.122, 18.079], [-1.252, 4.444, 18.088], [-6.123, -1.62, 18.072], [-2.286, 1.734, 18.078], [-7.096, 3.398, 18.087], [-3.253, 6.715, 18.126], [-3.266, -1.134, 18.09], [-7.106, -4.443, 18.069], [-4.23, 3.862, 18.083], [-8.057, 0.536, 18.126], [-4.84, -0.547, 20.244], [-0.976, 2.78, 20.245], [-5.796, 4.461, 20.241], [-1.946, 7.783, 20.269], [-5.799, -3.318, 20.246], [-1.966, 0.024, 20.247], [-6.745, 1.695, 20.248], [-2.902, 4.994, 20.246], [-4.841, 7.23, 20.236], [-8.674, 3.908, 20.24], [-3.867, 2.233, 20.24], [-7.708, -1.098, 20.24], [-4.492, -2.176, 22.395], [-0.628, 1.155, 22.404], [-5.432, 2.818, 22.4], [-1.593, 6.146, 22.408], [-6.429, -0.018, 22.399], [-2.572, 3.296, 22.401], [-7.382, 4.979, 22.402], [-3.54, 8.316, 22.402], [-4.551, 5.579, 22.391], [-8.393, 2.261, 22.411], [-3.6, 0.588, 22.401], [-7.443, -2.746, 22.403], [-5.809, -3.312, 24.558], [-1.943, 0.033, 24.557], [-6.751, 1.688, 24.555], [-2.904, 5.006, 24.556], [-4.829, 7.239, 24.534], [-8.671, 3.913, 24.562], [-3.866, 2.242, 24.557], [-7.713, -1.083, 24.558], [-4.839, -0.535, 24.565], [-0.98, 2.797, 24.575], [-5.784, 4.454, 24.566], [-1.937, 7.797, 24.571], [-6.07, 6.088, 26.685], [-2.22, 9.456, 26.728], [-5.106, 1.114, 26.721], [-1.262, 4.432, 26.736], [-6.127, -1.601, 26.725], [-2.265, 1.736, 26.737], [-7.086, 3.403, 26.721], [-3.223, 6.746, 26.68], [-3.286, -1.112, 26.68], [-7.119, -4.446, 26.741], [-4.221, 3.872, 26.728], [-8.076, 0.553, 26.721]]}}], "notes_on_the_results": {"notes": ["the chemical potentials given are in the middle of the range that the two crystals allow; the search could add or remove atoms at those, as if from a reservoir, and the interface energy includes what that gained; had the two crystals been their only source, with pure elements left over, the same cells would give about 1.3 J/m², or less if those elements reacted in turn"]}, "run_times": ["structure search with the learned potential PET-MAD, 2 runs (170 to 220 atoms): 842 to 903 s each on 16 vCPUs (AMD EPYC).", "r²SCAN relaxation in our DFT code, 2 runs (170 to 220 atoms): 116 to 213 s each on 16 vCPUs (AMD EPYC, Intel Xeon).", "r²SCAN single point in our DFT code (170 atoms): 825 s on 16 vCPUs (AMD EPYC).", "r²SCAN single point in our DFT code (220 atoms): 278 s on 16 vCPUs (Intel Xeon)."]}